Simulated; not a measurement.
{"title": "Sb in place of N, by its depth in AlN(0001)-2×2 with Al adatoms", "sort": "surface segregation", "process": "epitaxy on AlN from the vapour, or its doping, pretreatment or contamination", "equation": "Sb (deep) + N (shallow) → Sb (shallow) + N (deep)", "surface": "AlN(0001)-2×2 with Al adatoms: the face that ends in Al, with one adatom over a second-layer atom (the T4 site) and one rest atom in each 2×2 unit. It is clean.", "series": [{"series": "surface segregation, as the crystal changes (dopant: Sb; its sublattice: anion sites; face: (0001)-2×2 with metal adatoms; cover: none)", "what_changes": "the crystal", "here": "AlN"}, {"series": "surface segregation, as the dopant changes (its sublattice: anion sites; crystal: AlN; face: (0001)-2×2 with metal adatoms; cover: none)", "what_changes": "the dopant", "here": "Sb"}, {"series": "surface segregation, as the face changes (dopant: Sb; its sublattice: anion sites; crystal: AlN; cover: none)", "what_changes": "the face", "here": "(0001)-2×2 with metal adatoms"}], "method": {"slab": "The slab has 10 atomic layers, and was built at the bulk's r²SCAN+rVV10 lattice constants. Its lowest two layers are held, as is the underside's ending of H on three dangling bonds in four and BF₃ on the fourth. The top's reconstruction and cover were chosen, and weren't tested against others. The dopant was relaxed from the lattice's sites. No other form, such as an interstitial, was searched for. For this record DFT relaxed all but the 45 held atoms of the slab's 144 (Al₆₃B₃SbN₅₉H₉F₉), in a periodic cell of 10.75 by 10.75 Å at 120° (1.00 nm²) that is 27.5 Å high. Any DFT that went into making the slab beforehand, as for its lattice constants, was done in our DFT code, another plane-wave PAW code.", "dft": "Plane-wave PAW DFT in VASP 6.6.1, with a cutoff of 500 eV, a 2×2 mesh of k-points shifted from Γ by 0.5 and 0.5 of a step, Gaussian smearing of 0.02 eV and a dipole correction. The PAW datasets are VASP's Al, B_GW, F_GW_new, H_GW, N_GW_new and Sb_GW, whose projectors are applied in real space on slabs. Structures were converged on r²SCAN+rVV10's own forces, to 0.03 eV/Å unless a doubt says otherwise, by our optimiser, in which a learned potential only chooses the next point. Each energy is then a single point from a fresh start, with its total moment held at a whole number. Where a closed shell on a slab had orbitals that polarise easily, or a narrow gap, a start with opposed moments was tried too, and a triplet if that won, if the gap was narrow or, in r²SCAN+rVV10, if one atom had filled and empty levels close together. A molecule with a small gap was tried at other total moments. Other methods began from r²SCAN+rVV10's moments, and on a slab kept an open shell's total. The lowest state is given, and that search can miss a lower one. The values in HSE06-D3(BJ), rev-vdW-DF2 and RPBE are such single points on r²SCAN+rVV10's structures, and not those methods' own minima or saddles. RPBE has no dispersion term, so can put a state that dispersion binds, as it does a large adsorbed molecule, far too high. Short launches in RPBE start each run, seed its spins, and print the charges of r²SCAN+rVV10's orbitals, which they then hold still. Their energies and forces, of which VASP can warn, aren't used.", "search": "Each slab was relaxed by DFT from the built lattice, with no search for rebuilt forms, so a lower form may exist."}, "known_errors": ["This sort of step missed our check against measurements. Against 6 measured segregation enthalpies on Si(001) and Ge(001), r²SCAN+rVV10 was off by 0.29 eV on average (53% of their mean size), and too low in 4. On the same structures the error was 0.30 eV (53%) in HSE06-D3(BJ), 0.26 eV (47%) in rev-vdW-DF2, 0.28 eV (51%) in RPBE. Of 9 differences over 0.3 eV between those cases, r²SCAN+rVV10 had the right sign in 8, and was off by 0.39 eV (72%) on average. The references are all one laboratory's, from growth that may not have reached equilibrium, and no compound was checked. These checks, and any counts of repeated searches, are from calculations in our DFT code, another code. On our DFT code's structures for 81 cases, VASP's barriers and energies differed from that code's by a mean 0.016 eV in r²SCAN+rVV10 (1.4% of their mean size), by 0.009 eV or less in HSE06-D3(BJ) and RPBE (under 1%), and by 0.031 eV in rev-vdW-DF2 (3%). In the 38 quickest of 64 cases that were repeated whole, r²SCAN+rVV10's values differed by a median 0.013 eV (1%). But three of those searches ended with another path or site, and had values up to fourfold, or 1.5 eV, apart.", "In our DFT code, a finer k-mesh moved barriers and reaction energies by under 0.01 eV on average (under 1%), and by 0.17 eV at most.", "Segregation energies can depend more on the k-mesh than that average, where the dopant gives a carrier. A dopant can also give its carrier to the surface's own states, and its energy then needn't have levelled off by the deep reference's layer. Those tests were in our DFT code.", "Energies are electronic ones, extrapolated to no smearing, with no zero-point, thermal or entropy terms and no spin–orbit coupling. They hold for this slab and coverage, and the slab's size wasn't varied for this case."], "doubts": ["Some of these results are doubtful; see the notes after them."], "values": [{"quantity": "segregation energy to the second atomic layer", "definition": "The neutral slab's energy with the Sb atom there, less that with it in the sixth atomic layer, so it's negative where the shallower site is favoured. There is one Sb atom to 100 Å² of the face, so neither state is the dilute bulk's. Where a layer has several such sites, the lowest counts.", "eV": {"r²SCAN+rVV10": -8.15, "HSE06-D3(BJ)": -7.62, "rev-vdW-DF2": -7.93, "RPBE": -8.6}, "agreement": "The slab's 3 methods with dispersion agree on the sign, and span 0.53 eV, or 7% of r²SCAN+rVV10's value. RPBE, without dispersion, has the same sign as r²SCAN+rVV10."}, {"quantity": "segregation energy to the fourth atomic layer", "definition": "As for the value before, at this site.", "eV": {"r²SCAN+rVV10": -1.12, "HSE06-D3(BJ)": -1.09, "rev-vdW-DF2": -1.07, "RPBE": -1.12}, "agreement": "The slab's 3 methods with dispersion agree on the sign, and span 0.05 eV, or 4% of r²SCAN+rVV10's value. RPBE, without dispersion, has the same sign as r²SCAN+rVV10."}], "notes": ["HSE06-D3(BJ)'s exact exchange is on VASP's coarser grid (PRECFOCK = Fast). "], "states": {"about": "All of these are r²SCAN+rVV10's, unless a key names another method. An atom's number is its place in the cell, and a bonded neighbour is any atom within about 1.3 times the sum of the covalent radii, which at a saddle can be a mere contact. A slab's gap and edges are those of the whole thin slab at its k-points, surface states and underside included, so they aren't the material's own. Those points omit Γ, so they can overstate even the slab's gap, and serve only to compare states. The dipole is the whole cell's, and is positive where its positive end is on top. Bader's charges are left out where their basins were doubtful, and on a slab with covalent bonds between like atoms, where their signs can mislead. Hirshfeld's are on another scale, and are usually several times smaller. ", "each": [{"state": "Sb in the second atomic layer", "formula": "Al₆₃B₃SbN₅₉H₉F₉", "forms_relaxed_by_dft": 2, "bonded_neighbours_Å": {"Sb16": "Al4 2.67, Al6 2.68, Al1 2.69"}, "hirshfeld_charges_e": {"Sb16": -0.11}, "gap_eV": {"r²SCAN+rVV10": 1.34, "HSE06-D3(BJ)": 1.72}, "band_edges_from_the_vacuum_eV": {"r²SCAN+rVV10": {"highest_filled": -4.83, "lowest_empty": -3.5}, "HSE06-D3(BJ)": {"highest_filled": -4.97, "lowest_empty": -3.25}}, "dipole_e_Å": 0.21, "positions_Å": "Al1 3.61 0.09 18.53; Al4 6.19 1.54 18.57; Al6 3.61 3.01 18.57; Sb16 4.48 1.53 20.62"}, {"state": "Sb in the fourth atomic layer", "formula": "Al₆₃B₃SbN₅₉H₉F₉", "forms_relaxed_by_dft": 2, "bonded_neighbours_Å": {"Sb39": "Al25 2.40, Al29 2.40, Al27 2.40, Al51 2.41, Al3 2.71"}, "hirshfeld_charges_e": {"Sb39": -0.07}, "gap_eV": {"r²SCAN+rVV10": 1.26, "HSE06-D3(BJ)": 1.62}, "band_edges_from_the_vacuum_eV": {"r²SCAN+rVV10": {"highest_filled": -4.36, "lowest_empty": -3.1}, "HSE06-D3(BJ)": {"highest_filled": -4.52, "lowest_empty": -2.9}}, "dipole_e_Å": 0.56, "positions_Å": "Al3 0.90 1.55 18.24; Al25 2.02 -0.39 16.37; Al27 -1.34 1.55 16.37; Al29 2.02 3.49 16.37; Sb39 0.90 1.55 15.53; Al51 0.90 1.55 13.11"}, {"state": "Sb in the sixth atomic layer", "formula": "Al₆₃B₃SbN₅₉H₉F₉", "forms_relaxed_by_dft": 2, "bonded_neighbours_Å": {"Sb64": "Al76 2.35, Al54 2.35, Al49 2.36, Al52 2.36, Al28 2.97"}, "hirshfeld_charges_e": {"Sb64": -0.1}, "gap_eV": {"r²SCAN+rVV10": 1.46, "HSE06-D3(BJ)": 1.84}, "band_edges_from_the_vacuum_eV": {"r²SCAN+rVV10": {"highest_filled": -4.45, "lowest_empty": -3.0}, "HSE06-D3(BJ)": {"highest_filled": -4.6, "lowest_empty": -2.76}}, "dipole_e_Å": 0.67, "positions_Å": "Al28 4.48 1.55 16.07; Al49 3.36 -0.39 13.83; Al52 6.72 1.55 13.83; Al54 3.36 3.49 13.83; Sb64 4.48 1.56 13.10; Al76 4.48 1.55 10.75"}]}, "notes_on_the_results": {"doubts": ["As DFT relaxed the state “Sb in the second atomic layer”, Al2–Al143, Al3–Al143, Al11–Al143 and Al142–Al143 formed, and Al1–Al143, Al4–Al143, Al6–Al143, Sb16–Al28 and Sb16–Al143 parted.", "The slab is bonded otherwise in the state “Sb in the second atomic layer” than in “Sb in the sixth atomic layer” (Al2–Al143, Al3–Al143, Al11–Al143 and Al142–Al143 formed, and Al1–Al143, Al4–Al143, Al6–Al143 and Al28–Al143 parted), so the energy between them includes that rebuilding.", "The slab is bonded otherwise in the state “Sb in the fourth atomic layer” than in “Sb in the sixth atomic layer” (Al3–Sb39 formed, and Al28–N64 parted), so the energy between them includes that rebuilding."]}, "run_times": ["r²SCAN+rVV10 relaxation in VASP, with the learned potential PET-MAD choosing the steps, 6 runs (144 atoms): 1,126 to 10,027 s each on 32 vCPUs (AMD EPYC).", "r²SCAN+rVV10 single point in VASP, after a rough start in RPBE, 6 runs (144 atoms): 401 to 2,591 s each on 32 vCPUs (AMD EPYC, Intel Xeon).", "rev-vdW-DF2 single point in VASP, after a rough start in RPBE, 3 runs (144 atoms): 415 to 1,083 s each on 16 vCPUs (AMD EPYC).", "RPBE single point in VASP, after a rough start in RPBE, 3 runs (144 atoms): 302 to 830 s each on 16 vCPUs (AMD EPYC, Intel Xeon).", "HSE06-D3(BJ) single point in VASP, after a rough start in RPBE, 3 runs (144 atoms): 3,721 to 12,186 s each on 32 vCPUs (AMD EPYC, Intel Xeon)."]}